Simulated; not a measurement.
{"series": "Guests making the same hops into vacancies of amorphous MoN, in which only the guest changes", "guest": "Sn", "host": "amorphous MoN", "what": "One Sn atom on a site of Mo, hopping into a vacancy of that site's element beside it. A real glass needn't diffuse by vacancies, which can close up, above all when it's warm.", "method": "Plane-wave PAW DFT in our DFT code, in neutral cells at the host's own lattice, with a Gaussian smearing of 0.1 eV and no vibrational terms. r²SCAN relaxed the atoms to about 0.025 eV/Å, and ran climbing-image elastic bands to 0.06, at the one k-point (¼, ¼, ¼) and without the program's default test that a top has only one unstable direction. Its energies are single points with a search for lower electronic states, on a shifted 2×2×2 mesh, with a smooth cutoff centred on 510 eV, and are extrapolated to no smearing. PBEsol and RPBE have the same structures, scaled to the host's volume in that functional, with no relaxation or search of their own, so a very low barrier can come out negative. They start from r²SCAN's state, or for a foreign guest from V to Ni afresh, with a moment on it.", "search": "The learned potential PET-MAD-S 1.6 tried 24 random vacancies, each with up to three of its nearest like atoms. 24 stayed open at both ends of a hop with a barrier, and each took its easiest such hop. r²SCAN ran 12 of them for the host's own atom, and these are among those that it confirmed. So they aren't a fair sample of all its sites, and probably favour that atom over a guest. A guest starts from that atom's band. The potential also relaxed three bowed paths for it, and r²SCAN ran the lowest that went another way, if that was about as low. Other neighbours' hops, and the vacancy's way back round the guest, weren't tried.", "definitions": "The substitution energy is that of exchanging a host atom for the guest, with both elements as reservoirs. It and the binding count from any lower state to which the host relaxed once its atom was put back (host_settled_by_eV). A vacancy's formation energy is against its own element too. The binding is positive where the guest makes the vacancy cheaper to form. The barrier is the path's top over its start. The activation over the host's own atom is the guest's barrier, less that atom's on the same hop and less the binding. An element's reference is its crystal, relaxed in each functional: white (β) Sn; body-centred cubic Mo. A rate is (kT/h) exp(−barrier/kT), with that prefactor assumed, for a guest that is already at the start. It ignores the hop back, and so is no rate of diffusion. Neighbours lie within 0.45 Å of the sum of the two covalent radii. Charges and volumes are Bader's, and are null where the program warned of unstable basins at or beside the guest, and for Be, whose charges proved erratic. Moments are Hirshfeld's, and in a host that is otherwise no magnet a small one on the cell alone may be an artefact. atoms_near lists those within 3.6 Å of the guest, by their x, y and z from it in Å. band is at the one k-point, and gives each image's distance of the guest from its start in Å, and its energy in eV. Of the other bands, an unfinished one was usually stopped as too high, so its top is no saddle, and one to no well ends under 0.05 eV below its top. band's_warnings are the program's own codes. estimated_change_at_a_relaxed_volume_eV comes from the pressures and the bulk modulus, and isn't included in any value.", "lab_check": "This sort of host hasn't been checked. In metallic glasses, changes between guests in the main method's mean activation over the host's own atom missed those in measured activation energies of diffusion by 105% of their size.", "known_errors": "Sites differ, and one guest's barriers in one host scatter by a median 60% of their mean. A missed path leaves a barrier too high. Twice as many bowed paths from another seed moved 48 barriers by a mean of 0.000 eV (0.0% of their mean size). Going from the one k-point to the mesh moved 1309 barriers of voids and vacancies by a mean of 0.05 eV (5% of their mean size), and a 3×3×3 mesh then moved 16 voids' barriers by a mean of 0.02 eV (1% of their mean size). VASP's r²SCAN, on the same structures, differed from 23 barriers by a mean of 0.005 eV (0.5% of their mean size). The test of a top's order left 13 voids' barriers unchanged, 12 of them in metallic glasses. Three more, in trial cells of nitrides, gave no comparison, as the repeat found a lower start. No larger cell was tried.", "the_host": {"cells": "3 periodic cells with no surface, chosen from four or five for a low energy and no strong Bragg peak, though so small a cell can be partly ordered or demixed. Learned potentials quenched them from the melt (NEP89, under 1 GPa, at about 400 K/ps; PET-MAD-S 1.6 at about 200 K/ps), with springs to keep hot anions from pairing. The learned PET-MAD-S 1.6 annealed each briefly and kept whichever of 430 or more local disturbances, swaps of unlike atoms among them, lowered it, and r²SCAN relaxed it to about zero stress. Such a glass can still settle further, and a deposited film can be more porous, less pure or crystalline.", "atoms_in_a_cell": {"Mo": 56, "N": 56}, "in_r²SCAN_without_spin": {"density_g_cm3": 7.95, "one_cell's_rough_bulk_modulus_GPa": 240, "states_at_the_Fermi_level_per_eV_and_atom": 0.39, "mean_Bader_charges_e": {"Mo": 1.4, "N": -1.4}}}, "over_the_hops": {"on_Mo_sites": {"substitution_energy_eV": {"count": 4, "mean": {"r²SCAN": 2.79, "PBEsol": 2.88, "RPBE": 2.74}, "r²SCAN's_range": [1.46, 3.37], "r²SCAN's_standard_error": 0.45, "methods'_agreement_beyond_0.05_eV": {"on_each_member's_sign": {"agree": 4, "disagree": 0}, "on_each_pair's_order": {"agree": 4, "disagree": 1, "too_close_to_tell": 1}}}, "binding_to_the_vacancy_eV": {"count": 3, "mean": {"PBEsol": 0.91, "RPBE": 0.72}, "r²SCAN's_range": [0.31, 1.45], "r²SCAN's_standard_error": 0.33, "methods'_agreement_beyond_0.05_eV": {"on_each_member's_sign": {"agree": 3, "disagree": 0}, "on_each_pair's_order": {"agree": 3, "disagree": 0}}}, "barrier_eV": {"count": 3, "mean": {"r²SCAN": 0.5, "PBEsol": 0.61, "RPBE": 0.49}, "r²SCAN's_range": [0.19, 0.65], "r²SCAN's_standard_error": 0.15, "methods'_agreement_beyond_0.05_eV": {"on_each_member's_sign": {"agree": 3, "disagree": 0}, "on_each_pair's_order": {"agree": 2, "disagree": 0, "too_close_to_tell": 1}}}, "activation_over_the_host's_own_atom_eV": {"count": 2, "mean": {"PBEsol": -1.84, "RPBE": -1.67}, "r²SCAN's_range": [-1.97], "r²SCAN's_standard_error": 0.09, "methods'_agreement_beyond_0.05_eV": {"on_each_member's_sign": {"agree": 2, "disagree": 0}, "on_each_pair's_order": {"agree": 1, "disagree": 0}}}}}, "hops": [{"hop": 1, "cell": 1, "between_sites_of": "Mo", "no_binding": "Beside the vacancy the guest led to an arrangement that is lower for the host's own atom too, and that gain would count as binding.", "doubts": ["Some of these results are doubtful; see the notes after them."], "barrier_eV": {"r²SCAN": 0.65, "PBEsol": 0.81, "RPBE": 0.76}, "end_over_start_eV": {"r²SCAN": -0.02, "PBEsol": 0.02, "RPBE": -0.09}, "substitution_energy_eV": {"r²SCAN": 3.37, "PBEsol": 3.39, "RPBE": 3.38}, "barrier_of_the_host's_own_atom_eV": {"r²SCAN": 0.97, "PBEsol": 1.08, "RPBE": 1.12}, "vacancy's_formation_energy_with_no_guest_eV": {"PBEsol": 2.92, "RPBE": 2.32}, "log10_of_the_hop's_rate_per_s": {"100 °C": {"r²SCAN": 4.1, "PBEsol": 2.0, "RPBE": 2.6, "spread": 2.1}, "400 °C": {"r²SCAN": 8.3, "PBEsol": 7.1, "RPBE": 7.4, "spread": 1.2}}, "in_r²SCAN": {"with_no_vacancy": {"distance_from_the_site_Å": 0.1, "neighbours": {"Mo": {"count": 10, "shortest_Å": 2.74, "mean_Å": 3.0}, "N": {"count": 4, "shortest_Å": 2.11, "mean_Å": 2.31}}, "volume_Å³": 14.3, "moment_μB": 0.0}, "at_the_start": {"neighbours": {"Mo": {"count": 8, "shortest_Å": 2.7, "mean_Å": 3.02}, "N": {"count": 2, "shortest_Å": 2.16, "mean_Å": 2.17}}, "charge_e": 1.01, "volume_Å³": 15.8, "moment_μB": 0.0}, "at_the_top": {"neighbours": {"Mo": {"count": 8, "shortest_Å": 2.69, "mean_Å": 3.01}, "N": {"count": 2, "shortest_Å": 2.18, "mean_Å": 2.19}}, "charge_e": 0.99, "volume_Å³": 15.7, "moment_μB": 0.0, "cell's_moment_μB": 0.7}, "moving_most_across_the_top": "Mo, 3.6 Å from the guest", "at_the_end": {"neighbours": {"Mo": {"count": 10, "shortest_Å": 2.75, "mean_Å": 3.08}, "N": {"count": 3, "shortest_Å": 2.11, "mean_Å": 2.15}}, "charge_e": 1.21, "volume_Å³": 15.1, "moment_μB": 0.0}, "jump_Å": 2.47, "neighbours_left_behind": 6, "other_atoms_that_moved_over_1_Å": ["Mo 1.2"], "band": [[0.0, 0.0], [0.1, 0.43], [0.0, 0.46], [0.1, 0.63], [0.1, 0.25], [0.1, 0.4], [0.8, 0.37], [1.2, -0.21], [1.3, -0.09], [1.8, 0.18], [2.5, -0.14]], "band's_warnings": ["neb_end_point"], "moved_with_spin": false, "rise_in_the_cell's_pressure_from_start_to_top_GPa": -0.54, "estimated_change_at_a_relaxed_volume_eV": {"barrier": -0.01}}, "notes_on_the_results": {"doubts": ["The motion across the top is chiefly that of other atoms, so the barrier of the hopping atom's own step may differ."]}}, {"hop": 2, "cell": 1, "between_sites_of": "Mo", "barrier_eV": {"r²SCAN": 0.65, "PBEsol": 0.81, "RPBE": 0.57}, "end_over_start_eV": {"r²SCAN": 0.43, "PBEsol": 0.63, "RPBE": 0.39}, "substitution_energy_eV": {"r²SCAN": 3.19, "PBEsol": 3.48, "RPBE": 3.21}, "binding_to_the_vacancy_eV": {"r²SCAN": 1.45, "PBEsol": 1.57, "RPBE": 1.36}, "activation_over_the_host's_own_atom_eV": {"r²SCAN": -1.97, "PBEsol": -1.87, "RPBE": -1.96}, "barrier_of_the_host's_own_atom_eV": {"r²SCAN": 1.17, "PBEsol": 1.1, "RPBE": 1.17}, "vacancy's_formation_energy_with_no_guest_eV": {"r²SCAN": 1.93, "PBEsol": 2.22, "RPBE": 1.52}, "log10_of_the_hop's_rate_per_s": {"100 °C": {"r²SCAN": 4.1, "PBEsol": 2.0, "RPBE": 5.2, "spread": 3.2}, "400 °C": {"r²SCAN": 8.3, "PBEsol": 7.1, "RPBE": 8.9, "spread": 1.8}}, "in_r²SCAN": {"with_no_vacancy": {"distance_from_the_site_Å": 0.1, "neighbours": {"Mo": {"count": 6, "shortest_Å": 2.93, "mean_Å": 3.09}, "N": {"count": 6, "shortest_Å": 2.08, "mean_Å": 2.17}}, "charge_e": 2.16, "volume_Å³": 10.6, "moment_μB": 0.0}, "at_the_start": {"neighbours": {"Mo": {"count": 5, "shortest_Å": 3.06, "mean_Å": 3.19}, "N": {"count": 5, "shortest_Å": 2.11, "mean_Å": 2.18}}, "charge_e": 2.07, "volume_Å³": 12.6, "moment_μB": 0.0}, "at_the_top": {"neighbours": {"Mo": {"count": 4, "shortest_Å": 3.04}, "N": {"count": 4, "shortest_Å": 2.08, "mean_Å": 2.16}}, "charge_e": 1.89, "volume_Å³": 14.6, "moment_μB": 0.0, "atoms_near": "N -1.98 0.56 0.32; N 1.00 -1.86 0.17; N 1.41 1.30 -0.91; N 0.15 1.69 1.55; N -1.60 -1.81 -1.59; N -0.66 1.02 -2.64; Mo -1.61 2.49 0.64; Mo 1.19 2.90 0.24; N 1.62 -1.44 -2.32; Mo 2.80 -1.38 -0.62; Mo -2.92 -1.28 -0.18; N 0.85 -1.04 2.94; Mo 2.04 -2.26 1.84"}, "moving_most_across_the_top": "the guest", "at_the_end": {"neighbours": {"Mo": {"count": 5, "shortest_Å": 3.1, "mean_Å": 3.19}, "N": {"count": 5, "shortest_Å": 2.09, "mean_Å": 2.19}}, "charge_e": 1.97, "volume_Å³": 13.8, "moment_μB": 0.0}, "jump_Å": 1.54, "neighbours_left_behind": 4, "other_atoms_that_moved_over_1_Å": [], "band": [[0.0, 0.0], [0.0, 0.02], [0.1, 0.08], [0.2, 0.21], [0.4, 0.47], [0.7, 0.69], [0.8, 0.71], [0.9, 0.7], [1.2, 0.62], [1.4, 0.52], [1.5, 0.49]], "moved_with_spin": false, "rise_in_the_cell's_pressure_from_start_to_top_GPa": 0.58, "estimated_change_at_a_relaxed_volume_eV": {"barrier": -0.01}}}, {"hop": 3, "cell": 2, "between_sites_of": "Mo", "no_barrier": "From both sites the guest relaxed to within 1 Å of one place, so it makes no hop between them.", "substitution_energy_eV": {"r²SCAN": 1.46, "PBEsol": 1.56, "RPBE": 1.52}, "binding_to_the_vacancy_eV": {"r²SCAN": 0.31, "PBEsol": 0.33, "RPBE": 0.37}, "barrier_of_the_host's_own_atom_eV": {"PBEsol": 1.87, "RPBE": 1.65}, "vacancy's_formation_energy_with_no_guest_eV": {"r²SCAN": 1.06, "PBEsol": 1.34, "RPBE": 0.83}, "in_r²SCAN": {"with_no_vacancy": {"distance_from_the_site_Å": 0.2, "neighbours": {"Mo": {"count": 9, "shortest_Å": 2.67, "mean_Å": 3.07}, "N": {"count": 3, "shortest_Å": 2.16, "mean_Å": 2.26}}, "charge_e": 0.89, "volume_Å³": 16.1, "moment_μB": 0.0}, "at_the_start": {"neighbours": {"Mo": {"count": 6, "shortest_Å": 2.79, "mean_Å": 3.08}, "N": {"count": 4, "shortest_Å": 2.17, "mean_Å": 2.4}}, "charge_e": 0.92, "volume_Å³": 18.3, "moment_μB": 0.0}}}, {"hop": 4, "cell": 3, "between_sites_of": "Mo", "barrier_eV": {"r²SCAN": 0.19, "PBEsol": 0.21, "RPBE": 0.14}, "end_over_start_eV": {"PBEsol": -1.21, "RPBE": -0.92}, "substitution_energy_eV": {"PBEsol": 3.1, "RPBE": 2.85}, "binding_to_the_vacancy_eV": {"PBEsol": 0.83, "RPBE": 0.44}, "activation_over_the_host's_own_atom_eV": {"PBEsol": -1.81, "RPBE": -1.38}, "barrier_of_the_host's_own_atom_eV": {"r²SCAN": 1.16, "PBEsol": 1.19, "RPBE": 1.07}, "vacancy's_formation_energy_with_no_guest_eV": {"PBEsol": 1.6, "RPBE": 0.71}, "log10_of_the_hop's_rate_per_s": {"100 °C": {"r²SCAN": 10.3, "PBEsol": 10.1, "RPBE": 11.1, "spread": 1.0}, "400 °C": {"r²SCAN": 11.7, "PBEsol": 11.6, "RPBE": 12.1, "spread": 0.5}}, "in_r²SCAN": {"with_no_vacancy": {"distance_from_the_site_Å": 0.2, "neighbours": {"Mo": {"count": 7, "shortest_Å": 2.67, "mean_Å": 2.96}, "N": {"count": 2, "shortest_Å": 2.13, "mean_Å": 2.18}}, "charge_e": 1.05, "volume_Å³": 15.9, "moment_μB": 0.0}, "at_the_start": {"neighbours": {"Mo": {"count": 5, "shortest_Å": 2.71, "mean_Å": 3.05}, "N": {"count": 3, "shortest_Å": 2.03, "mean_Å": 2.12}}, "charge_e": 1.49, "volume_Å³": 15.5, "moment_μB": 0.0, "cell's_moment_μB": 0.0}, "at_the_top": {"neighbours": {"Mo": {"count": 4, "shortest_Å": 3.07, "mean_Å": 3.11}, "N": {"count": 4, "shortest_Å": 2.04, "mean_Å": 2.21}}, "charge_e": 1.6, "volume_Å³": 16.0, "moment_μB": 0.0, "cell's_moment_μB": 0.5}, "moving_most_across_the_top": "the guest", "at_the_end": {"neighbours": {"Mo": {"count": 5, "shortest_Å": 3.11, "mean_Å": 3.21}, "N": {"count": 5, "shortest_Å": 2.09, "mean_Å": 2.16}}, "charge_e": 2.12, "volume_Å³": 12.7, "moment_μB": 0.0, "cell's_moment_μB": 0.6}, "jump_Å": 2.02, "neighbours_left_behind": 4, "other_atoms_that_moved_over_1_Å": ["Mo 1.4"], "band": [[0.0, 0.0], [0.2, -0.04], [0.6, 0.18], [1.1, 0.06], [1.6, -0.46], [1.8, -0.66], [1.8, -0.82], [1.8], [2.0, -1.01], [2.0, -0.9], [2.0, -1.07]], "band's_warnings": ["neb_end_point"], "moved_with_spin": false, "rise_in_the_cell's_pressure_from_start_to_top_GPa": 0.41, "estimated_change_at_a_relaxed_volume_eV": {"barrier": 0.0}}}], "run_times": ["r²SCAN relaxations and elastic bands in our DFT code, for a hop into a vacancy, 8 runs (111 atoms): 22 to 77 s each on one H100.", "searches for lower electronic states, and single points in r²SCAN, PBEsol and RPBE, in our DFT code, 6 runs (111 to 112 atoms): 28 to 104 s each on one H200.", "a search for paths on the learned potential PET-MAD-S 1.6, 4 runs (111 atoms): 529 to 702 s each on 4 vCPUs (AMD EPYC).", "searches for lower electronic states, and single points in r²SCAN, PBEsol and RPBE, in our DFT code, 9 runs (111 to 112 atoms): 30 to 147 s each on one H100.", "r²SCAN relaxations in our DFT code, of a guest on the host's site, 4 runs (112 atoms): 964 to 2,228 s each on 8 vCPUs (Intel Xeon).", "r²SCAN relaxation of an element's crystal in our DFT code, 2 runs (1 to 2 atoms): 9 to 33 s each on 8 vCPUs (AMD EPYC).", "PBEsol relaxation of an element's crystal in our DFT code, 2 runs (1 to 2 atoms): 7 to 26 s each on 8 vCPUs (AMD EPYC).", "RPBE relaxation of an element's crystal in our DFT code, 2 runs (1 to 2 atoms): 6 to 28 s each on 8 vCPUs (AMD EPYC)."]}